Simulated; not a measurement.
{"film": "amorphous In–Ga–Zn oxide (In:Ga:Zn = 1:1:2)", "defect": "one H in an oxygen vacancy", "method": "Plane-wave PAW DFT in VASP 6.6.1, with the potentials In_d, Ga_d_GW, Zn, O and H, at 450 eV, in a periodic amorphous cell of about 72 metal atoms, made self-consistent at the one k-point (¼, ¼, ¼). Each run begins with a rough one in PBEsol, which in a charged cell gives a BRMIX warning, as it starts from neutral atoms. Every run is a single point at a structure that r²SCAN relaxed in our DFT code, in a cell that a learned potential had quenched. A defect's structure is a minimum from a search about one site. It needn't be the lowest there, nor its charge the stable one. The cell has one defect for about 100 O, and a uniform background cancels any charge. Its O are matched to the perfect film's by the least movement, which also names any vacant site, and a distance from the defect is from the nearest of that site and its H. r²SCAN and LAK are meta-GGAs, and HSE06 is a screened hybrid. A hyperfine coupling, as ESR or ENDOR sees it, is between the cell's one unpaired electron and a nucleus, with the atoms at rest, scalar relativity and no spin–orbit coupling. It has an isotropic (Fermi contact) part and a dipolar one, and its principal values include both. The core's polarisation is included for O, and left out for the metals. The nuclear g-factors are 5.586 for ¹H, −0.758 for ¹⁷O, 1.231 for ¹¹⁵In, 1.344 for ⁶⁹Ga and 0.350 for ⁶⁷Zn, from PySCF's table. An atom's spin is that within its own sphere, so the atoms' spins add up to less than one, and H's small sphere holds only about 37% of a neutral H atom's. The spread is the share of the atoms over which the spin lies, by the participation ratio of their spins' sizes. The pattern's standard deviation is that in field of all the ESR lines together, resolved splittings included, from the couplings of all the cell's In, Ga and H, taken as those isotopes, over all directions, at a g of 2 and in a much greater field. It isn't one line's width, and where one nucleus gives most of it, ESR may see separate lines. In, Ga and Zn count as bonded to O within 2.65, 2.35 and 2.5 Å, and to H within 2.45, 2.2 and 2.25, and H to O within 1.3.", "film's_making": "The film is modelled by 8 cubic, periodic and stoichiometric cells of 162 atoms, with no surface and no hydrogen of their own. A learned potential cooled each from a melt, at 30 K/ps from 1,900 to 700 K, at no pressure. Most compositions were cooled more slowly, but those like this one then tend to crystallise. r²SCAN relaxed the cells to zero pressure, though a cube keeps a shear stress of about 1 GPa, and aged them: it put a vacancy (neutral, and +2) or a proton at each O, or a hydride beside each metal atom, relaxed, undid that and relaxed again, and kept any form that was over 0.04 eV lower with no O–O or metal–metal bond. A wider search can still find lower ones. A sputtered or ALD film isn't made so, and its structure may differ.", "known_errors": "Such a form is almost never the stable one, and many sites have none. Of about 2,100, 99% lay over the mean of the two neighbouring charges in HSE06, and a neutral H atom by 1.7 to 3.2 eV. In eight small radicals in r²SCAN, each element's largest principal values were on average within 3% of those of PySCF with all electrons. In another, whose spin lies in a p orbital of O, r²SCAN's isotropic part there was 50% too large, and HSE06's 4%. At a Zn with spin in its d shell, the core's term that is left out can exceed the isotropic coupling. In six defects' cells in r²SCAN, four k-points moved the largest isotropic coupling by at most 3%, though in three the gap closed, so a larger cell, which wasn't tried, might not hold the electron so. LAK's and HSE06's values are at r²SCAN's structure, and would differ at their own. No second code has repeated a film.", "lab_check": "Against the largest principal values at ten nuclei, of interstitial Zn in ZnSe, H in CaF₂, muonium in MgO and the radicals ZnH, GaO and InO, HSE06's median miss was 5%, with eight within 30%, which passes our bars of 15% and three quarters. r²SCAN's was 5%, and LAK's 6%. But the only Ga and In among them, in GaO and InO, were 46 and 68% too small in HSE06, 30 and 44% in r²SCAN, and 10 and 12% in LAK. We found no measured coupling of a vacancy, or in a film.", "series": "Hyperfine couplings: single H atoms in oxygen vacancies in amorphous In–Ga–Zn oxide (In:Ga:Zn = 1:1:2)", "cell": {"name": "cell 3, site 122", "atoms_with_no_defect": "In18 Ga18 Zn36 O90", "side_Å": 12.61, "film's_density_g/cm³": 5.67}, "charge": "0", "hydrogen_is": "H on metal", "metals_about_the_vacant_site_in_the_perfect_film": "InGaZn2", "atoms_within_4_Å_of_the_defect_or_described_below,_by_their_numbers_in_this_cell,_xyz_in_Å": "the vacant site: -0.85 -2.89 -1.97; H 161: 0.00 0.00 0.00; Zn 62: 1.41 -0.64 0.55; Zn 51: -0.83 0.01 1.64; O 94: -1.75 -1.29 -1.75; In 15: -1.31 -2.71 -0.05; In 17: -0.31 -4.79 -2.49; Zn 64: -2.82 -2.60 -2.78; O 154: -0.55 1.32 -1.82; O 72: 1.04 0.19 2.33; Ga 31: -0.40 -0.36 -2.59; O 149: 0.65 -2.48 0.65; O 112: 1.12 -1.27 -2.88; O 132: -3.37 -3.12 -0.80; O 139: -2.61 -4.38 -3.54; O 88: -1.90 1.59 1.33; O 79: 0.45 -3.97 -4.26; O 138: -2.30 -1.28 1.18; In 2: -2.37 1.45 -0.83; Zn 60: 1.00 2.50 -1.36; O 114: 1.12 2.80 0.60; O 140: 2.88 -1.28 -0.45; O 155: 1.66 -4.83 -1.58; O 85: -1.68 -5.97 -1.32; Zn 68: 1.01 -2.20 -4.61; Zn 37: -0.77 3.17 0.90; Zn 46: 2.71 -0.22 -2.17; Zn 55: 2.33 -3.24 -0.58; Zn 56: 1.46 2.00 2.50; O 110: -3.32 -1.46 -4.28; O 111: 2.60 1.69 -2.02; O 81: -1.07 -4.27 1.53; O 90: -1.25 -0.69 3.68; In 4: -4.29 -1.33 -0.08; In 3: -3.96 -5.82 -2.75", "about_this_form": ["A wider search in r²SCAN has since found a lower form at this site and charge.", "In r²SCAN this form's highest filled level lies over the conduction edge or within 0.3 eV of it, so in a larger cell the band may take its electrons."], "electrons": "one more than O²⁻, OH⁻, H⁻ and H₂ need", "spin's_spread": {"r²SCAN": 0.094, "LAK": 0.079, "HSE06": 0.069}, "atom_with_the_most_spin_in_its_sphere": {"r²SCAN": "In 17", "LAK": "In 17", "HSE06": "In 17"}, "nuclei,_which_are_any_H_and_the_atoms_with_the_most_spin_or_contact_density": [{"nucleus": "¹H of atom 161", "neighbours_(and_how_many_O_each_metal_has)": "Zn at 1.64 Å (3 O), Zn at 1.84 Å (4 O); nearest O at 2.31 and 2.56 Å", "spin_in_s,_p_and_d": {"r²SCAN": "0.004 0.000 0.000", "LAK": "0.003 0.000 0.000", "HSE06": "0.003 0.000 0.000"}, "isotropic_coupling_MHz": {"r²SCAN": 15.1, "LAK": 11.3, "HSE06": 9.7}, "principal_values_MHz": {"r²SCAN": [14.3, 14.7, 16.4], "LAK": [10.4, 10.9, 12.6], "HSE06": [8.7, 9.2, 11.1]}}, {"nucleus": "¹¹⁵In of atom 17", "neighbours": "O at 2.09, 2.16, 2.16, 2.31 and 2.57 Å; nearest metal Ga at 3.18 Å", "from_the_defect_Å": 2.05, "in_the_perfect_film": "O at 2.07, 2.10, 2.13, 2.15 and 2.38 Å; nearest metal Ga at 3.10 Å", "moved_from_there_Å": 0.23, "spin_in_s,_p_and_d": {"r²SCAN": "0.064 0.038 0.009", "LAK": "0.069 0.044 0.009", "HSE06": "0.078 0.041 0.011"}, "isotropic_coupling_MHz": {"r²SCAN": 1971, "LAK": 1980, "HSE06": 2199}, "principal_values_MHz": {"r²SCAN": [1923, 1928, 2063], "LAK": [1923, 1928, 2090], "HSE06": [2145, 2149, 2304]}}, {"nucleus": "¹¹⁵In of atom 15", "neighbours": "O at 2.10, 2.12, 2.23, 2.24 and 2.26 Å; nearest metal Ga at 3.11 Å", "from_the_defect_Å": 1.98, "in_the_perfect_film": "O at 2.08, 2.11, 2.12, 2.12 and 2.16 Å; nearest metal Ga at 2.94 Å", "moved_from_there_Å": 0.16, "spin_in_s,_p_and_d": {"r²SCAN": "0.044 0.029 0.009", "LAK": "0.047 0.033 0.009", "HSE06": "0.053 0.031 0.010"}, "isotropic_coupling_MHz": {"r²SCAN": 1349, "LAK": 1343, "HSE06": 1479}, "principal_values_MHz": {"r²SCAN": [1310, 1318, 1419], "LAK": [1297, 1305, 1426], "HSE06": [1435, 1442, 1559]}}, {"nucleus": "¹⁷O of atom 85", "neighbours_(and_how_many_O_each_metal_has)": "Zn at 1.95 Å (4 O), In at 2.16 Å (5 O), In at 2.17 Å (5 O)", "from_the_defect_Å": 3.26, "in_the_perfect_film": "Zn at 1.95 Å (4 O), In at 2.10 Å (5 O), In at 2.14 Å (5 O)", "moved_from_there_Å": 0.27, "spin_in_s,_p_and_d": {"r²SCAN": "0.009 0.040 0.000", "LAK": "0.009 0.045 0.000", "HSE06": "0.010 0.040 0.000"}, "isotropic_coupling_MHz": {"r²SCAN": -80, "LAK": -80, "HSE06": -89}, "principal_values_MHz": {"r²SCAN": [-72, -72, -95], "LAK": [-72, -72, -96], "HSE06": [-81, -81, -106]}}, {"nucleus": "¹⁷O of atom 155", "neighbours_(and_how_many_O_each_metal_has)": "Zn at 1.99 Å (5 O), In at 2.15 Å (6 O), In at 2.16 Å (5 O)", "from_the_defect_Å": 3.19, "in_the_perfect_film": "Zn at 1.90 Å (4 O), In at 2.14 Å (5 O), In at 2.15 Å (5 O)", "moved_from_there_Å": 0.2, "spin_in_s,_p_and_d": {"r²SCAN": "0.005 0.035 0.000", "LAK": "0.005 0.040 0.000", "HSE06": "0.006 0.035 0.000"}, "isotropic_coupling_MHz": {"r²SCAN": -44.2, "LAK": -45.6, "HSE06": -47.8}, "principal_values_MHz": {"r²SCAN": [-37.3, -37.4, -57.9], "LAK": [-38.4, -38.6, -59.7], "HSE06": [-40.5, -40.6, -62.4]}}, {"nucleus": "¹¹⁵In of atom 4", "neighbours": "O at 2.10, 2.11, 2.12, 2.14 and 2.36 Å; nearest metal Ga at 3.22 Å", "from_the_defect_Å": 4.22, "in_the_perfect_film": "O at 2.13, 2.14, 2.15, 2.16, 2.35 and 2.37 Å; nearest metal In at 3.16 Å", "moved_from_there_Å": 0.18, "spin_in_s,_p_and_d": {"r²SCAN": "0.006 0.002 0.000", "LAK": "0.005 0.001 0.000", "HSE06": "0.006 0.002 0.000"}, "isotropic_coupling_MHz": {"r²SCAN": 173, "LAK": 141, "HSE06": 156}, "principal_values_MHz": {"r²SCAN": [171, 172, 177], "LAK": [139, 139, 145], "HSE06": [154, 154, 160]}}, {"nucleus": "¹¹⁵In of atom 3", "neighbours": "O at 2.07, 2.08, 2.11 and 2.12 Å; nearest metal Zn at 2.91 Å", "from_the_defect_Å": 4.34, "in_the_perfect_film": "O at 2.05, 2.06, 2.07 and 2.11 Å; nearest metal Zn at 2.94 Å", "moved_from_there_Å": 0.22, "spin_in_s,_p_and_d": {"r²SCAN": "0.005 0.001 0.000", "LAK": "0.004 0.000 0.000", "HSE06": "0.005 0.001 0.000"}, "isotropic_coupling_MHz": {"r²SCAN": 171, "LAK": 130, "HSE06": 147}, "principal_values_MHz": {"r²SCAN": [170, 170, 174], "LAK": [129, 129, 132], "HSE06": [145, 146, 150]}}], "ESR_pattern's_standard_deviation_mT": {"whole": {"r²SCAN": 247.5, "LAK": 247.0, "HSE06": 273.6}, "without_the_nucleus_that_adds_most": {"r²SCAN": 142.5, "LAK": 140.2, "HSE06": 154.5}}, "run_times": ["r²SCAN single point with spin, and hyperfine couplings, in VASP (162 atoms): 2,033 s on 16 vCPUs (AMD EPYC).", "LAK single point with spin, and hyperfine couplings, in VASP (162 atoms): 1,717 s on 16 vCPUs (Intel Xeon).", "HSE06 single point with spin, and hyperfine couplings, in VASP (162 atoms): 5,381 s on 32 vCPUs (Intel Xeon)."]}